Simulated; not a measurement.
{"formula": "Sr3Ir2Sb4", "space_group": "C2/m", "property": "optical response and colour of a metal", "method": {"name": "r²SCAN+rVV10", "program": "dft", "known_error": "In our tests on 21 metals, its reflectance near 633 nm missed the measured one by 4 percentage points in the median, but by 19 to 28 in copper, TiN and AuAl₂, and in an earlier test by 38 in VN."}, "notes": ["The spectrum is that of independent particles, without local fields or spin–orbit coupling. The free electrons' damping isn't calculated, but taken as 0.1 eV. The transitions between bands are smeared by 0.1 eV, and their lifetimes, which would smooth peaks and dips, are left out.", "A reflectance is a flat surface's at normal incidence, and the colour is that of its mirror reflection in daylight. They and ε are means over polarisations. The film is free-standing and has that mean ε, and the sunlight is AM1.5G. The sphere is far smaller than the wavelength, and a value for a range is a mean over photon energy.", "The lowest plasmon is taken as the first energy at which ε₁ rises through zero with an ε₂ under 2, or under 5 if that zero is sharp. The strongest peak of energy loss can lie far higher. Over 8 eV ε₁ often grazes zero, so the plasmon can be many eV wide, and another zero could have counted. Its energy hasn't been tested against measurement."], "structure": {"cell": {"a": 12.063, "b": 4.626, "c": 9.133, "beta": 108.08}, "sites": [["Sr", "2a", 0, 0, 0], ["Sr", "4i", 0.3813, 0, 0.3037], ["Ir", "4i", 0.299, 0, 0.6142], ["Sb", "4i", 0.1006, 0, 0.3907], ["Sb", "4i", 0.2943, 0, 0.904]], "relaxed_in": "r²SCAN+rVV10", "starting_structure": "a calculated one from the Alexandria database"}, "values": {"unscreened_plasma_energy_of_free_electrons_eV": 2.45, "least_unscreened_plasma_energy_over_polarisations_eV": 1.23, "polarisation_of_plasmon_and_onset": "in the direction in which the crystal conducts best", "lowest_plasmon_eV": 13.62, "interband_onset_eV": null, "reflectance_percent": {"450 nm": 42, "550 nm": 46, "633 nm": 48, "650 nm": 47}, "permittivity_at_633_nm": {"ε1": 1.6, "ε2": 13}, "interband_ε2": {"0.5 eV": 29, "0.75 eV": 29, "1 eV": 28, "1.25 eV": 21, "1.5 eV": 17, "2 eV": 12, "3 eV": 9.5, "5 eV": 7.0}, "colour_CIELAB": {"L*": 74, "a*": -1, "b*": 5, "C*": 5}, "sunlight_absorbed_by_an_opaque_piece_percent": 52, "daylight_through_a_10_nm_film_percent": 36, "width_of_hyperbolic_range_eV": 0.0, "absorption_of_a_small_sphere_in_water_um2_per_um3": {"400 to 700 nm": 18, "700 to 1350 nm": 6.1}, "mean_interband_ε2_from_800_to_2500_nm": 25}, "ground_state": {"method": "r²SCAN+rVV10", "program": "dft", "energy_above_hull_meV_per_atom": 118, "magnetic_order": "none"}, "notes_on_the_results": {"notes": ["The free electrons' plasma energy is 2.45 eV (3.2 along b, 2.5 at 19° from c and 1.2 at 37° from a). The plasmon is given for light polarised in the direction in which the crystal conducts best. That polarisation's ε₁ first rises through zero at 0.62 eV, but with an ε₂ of 23 that is too damped to count as a plasmon. The lowest zero that is sharp, or has little loss, is the plasmon at 13.62 eV.", "For light polarised in the direction in which the crystal conducts best, the ε₂ of the transitions between bands is already over 1 at 0.3 eV, the lowest energy that is looked at, so no onset is given. A clear window, in which it stays under 1 just above the plasmon, is looked for only where the plasmon lies under 5 eV.", "At 633 nm, by axis, ε is −12 + 16i at 17° from c, 8.3 + 6.9i at 35° from a and 8.5 + 15i along b. Depending on the polarisation, the reflectance runs from 31 to 68%, a contrast of 37 points.", "The absorption of a small sphere of it in water has no strong, clear peak between 0.5 and 5 eV, but rises to 65 μm² per μm³ by 5 eV. The sphere's plasmon needs ε₁ near −3.5 and a small ε₂.", "From 4.02 eV to 6.18 eV, ε₁ is negative for one polarisation and positive for another, and that is the widest of several such stretches. But to count as hyperbolic it has to be larger in size than ε₂ in both, and no such range is 0.05 eV wide. Within that stretch it comes nearest at 4.68 eV, where ε is −2.0 + 8.1i along b and 3.4 + 9.6i nearly perpendicular to the bc plane."]}, "run_times": {"this_property": ["r²SCAN+rVV10 single point with independent-particle optics (9 atoms, 240 k-points, 120-point k-mesh for the optics, 155 bands, k·p interpolation between the k-points): 26 s on 16 vCPUs (AMD EPYC)."]}}